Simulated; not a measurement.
{"formula": "YV2Si2", "space_group": "I4/mmm", "property": "optical response and colour of a metal", "method": {"name": "r²SCAN", "program": "dft", "known_error": "In our tests on 21 metals, its reflectance near 633 nm missed the measured one by 4 percentage points in the median, but by 19 to 28 in copper, TiN and AuAl₂, and in an earlier test by 38 in VN."}, "notes": ["The spectrum is that of independent particles, without local fields or spin–orbit coupling. The free electrons' damping isn't calculated, but taken as 0.1 eV. The transitions between bands are smeared by 0.1 eV, and their lifetimes, which would smooth peaks and dips, are left out.", "A reflectance is a flat surface's at normal incidence, and the colour is that of its mirror reflection in daylight. They and ε are means over polarisations. The film is free-standing and has that mean ε, and the sunlight is AM1.5G. The sphere is far smaller than the wavelength, and a value for a range is a mean over photon energy.", "These are the figures of the magnetic order that is given, and can change much with that order. The plasma energy and colour can be far off if the moments are false.", "The lowest plasmon is taken as the first energy at which ε₁ rises through zero with an ε₂ under 2, or under 5 if that zero is sharp. The strongest peak of energy loss can lie far higher. Over 8 eV ε₁ often grazes zero, so the plasmon can be many eV wide, and another zero could have counted. Its energy hasn't been tested against measurement."], "caution": "The crystal's structure or ground state is in some doubt; see the notes after the results.", "values": {"unscreened_plasma_energy_of_free_electrons_eV": 3.02, "least_unscreened_plasma_energy_over_polarisations_eV": 1.41, "polarisation_of_plasmon_and_onset": "across c", "lowest_plasmon_eV": 17.68, "interband_onset_eV": null, "reflectance_percent": {"450 nm": 50, "550 nm": 51, "633 nm": 55, "650 nm": 55}, "permittivity_at_633_nm": {"ε1": 0.88, "ε2": 22}, "interband_ε2": {"0.5 eV": 41, "0.75 eV": 28, "1 eV": 22, "1.25 eV": 23, "1.5 eV": 28, "2 eV": 21, "3 eV": 13, "5 eV": 8.1}, "colour_CIELAB": {"L*": 77, "a*": 1, "b*": 2, "C*": 2}, "sunlight_absorbed_by_an_opaque_piece_percent": 47, "daylight_through_a_10_nm_film_percent": 23, "width_of_hyperbolic_range_eV": 0.01, "absorption_of_a_small_sphere_in_water_um2_per_um3": {"400 to 700 nm": 15, "700 to 1350 nm": 4.1}, "mean_interband_ε2_from_800_to_2500_nm": 27}, "structure": {"cell": {"a": 3.858, "c": 11.189}, "sites": [["Y", "2a", 0, 0, 0], ["V", "4d", 0, 0.5, 0.25], ["Si", "4e", 0, 0, 0.3917]], "relaxed_in": "r²SCAN", "starting_structure": "a calculated one from the Alexandria database"}, "ground_state": {"method": "r²SCAN", "program": "dft", "energy_above_hull_meV_per_atom": 37, "magnetic_order": "antiferromagnetic"}, "notes_on_the_results": {"notes": ["The free electrons' plasma energy is 3.02 eV (3.6 across c and 1.4 along c). The plasmon is given for light polarised across c, where the crystal conducts best. That polarisation's ε₁ first rises through zero at 0.82 eV, but with an ε₂ of 22 that is too damped to count as a plasmon. The lowest zero that is sharp, or has little loss, is the plasmon at 17.68 eV.", "Up to 8 eV, the mean ε₂ of the transitions between bands has local peaks of 40 at 0.6 eV, 29 at 1.6 eV and 9.6 at 6.7 eV. For light polarised across c, the ε₂ of the transitions between bands is already over 1 at 0.3 eV, the lowest energy that is looked at, so no onset is given. A clear window, in which it stays under 1 just above the plasmon, is looked for only where the plasmon lies under 5 eV.", "The absorption of a small sphere of it in water has no strong, clear peak between 0.5 and 5 eV, but rises to 57 μm² per μm³ by 5 eV. The sphere's plasmon needs ε₁ near −3.5 and a small ε₂.", "From 4.13 eV to 4.93 eV, ε₁ is negative for one polarisation and positive for another, and that is the widest of several such stretches. But to count as hyperbolic it has to be larger in size than ε₂ in both, and no such range is 0.05 eV wide. Within that stretch it comes nearest at 4.70 eV, where ε is −0.97 + 9.3i across c and 1.1 + 11i along c.", "The remaining notes are on the crystal's structure and ground state.", "Only some starts reach its moments, and DFT often gives such a metal moments that the real one lacks, so this one's may not be real."]}, "run_times": {"this_property": ["r²SCAN single point with independent-particle optics (5 atoms, 972 k-points, 486-point k-mesh for the optics, 64 bands, k·p interpolation between the k-points, spin-polarised): 42 s on 4 vCPUs (AMD EPYC)."]}}